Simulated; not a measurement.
{"formula": "LiCa2AuN2", "space_group": "P4_2/mnm", "property": "band gap under pressure", "method": {"name": "r²SCAN, from cells of slightly less and more volume with the shape and atoms relaxed, at 0 K", "program": "dft", "known_error": "In our tests of r²SCAN on nine mostly stiff crystals without moments, the gap's dE/d ln V was on average 1.0 eV from the measured one and its dE/dP 7 meV per GPa, though a soft crystal's error per GPa can be many times that."}, "notes": ["The slopes leave out spin–orbit coupling, which can change them.", "The remaining notes are on the crystal's structure and ground state.", "The gap in r²SCAN is typically 20 to 30% too narrow, by our tests.", "With spin–orbit coupling a gap in r²SCAN is usually too narrow, so it needn't be nearer the real one than the gap without."], "caution": "Some of these results are doubtful; see the notes after them.", "values": {"gap_slope_with_pressure_meV_per_GPa": -9.2, "gap_slope_with_log_volume_eV": 0.73, "least_direct_gap_slope_with_log_volume_eV": 0.73, "hydrostatic_bulk_modulus_GPa": 79.2}, "structure": {"cell": {"a": 5.439, "c": 6.549}, "sites": [["Li", "2a", 0, 0, 0], ["Ca", "4d", 0, 0.5, 0.25], ["Au", "2b", 0, 0, 0.5], ["N", "4f", 0.2352, 0.2352, 0]], "relaxed_in": "r²SCAN", "starting_structure": "a calculated one, made by putting other elements into a structure from the Materials Project or the Crystallography Open Database and relaxing it with the learned potential PET-OMat"}, "ground_state": {"method": "r²SCAN", "program": "dft", "energy_above_hull_meV_per_atom": 0, "band_gap_eV": 1.13, "band_gap_with_spin_orbit_eV": 0.98, "magnetic_order": "none"}, "notes_on_the_results": {"notes": ["With 2% less and more volume (steps of 0.02 in ln V), and the shape and atoms relaxed, the pressure changes by +1.65 and −1.52 GPa, which is a bulk modulus of 79.2 GPa. Each 1% of volume changes a by 0.26% and c by 0.49%.", "The r²SCAN gap changes by −15 meV when squeezed and by +14 meV when stretched, so dE/d ln V is 0.73 eV and dE/dP is −9.2 meV per GPa.", "The gap stays direct, so the least direct gap has nearly the same slope.", "A slope of under 1 eV in the volume is within the method's error, so even its sign is unsure."]}, "run_times": {"this_property": ["r²SCAN relaxation in a fixed cell, 5 runs (12 atoms, 192 k-points): from 7 s (1 step) to 9 s (2 steps) on 16 vCPUs, summing to 39 s.", "r²SCAN single point with band energies, 3 runs (12 atoms, 54 k-points, bands at 29 k-points): 14 to 22 s each on 4 vCPUs (Intel Xeon), summing to 57 s.", "Together these used 14 vCPU-minutes."]}}